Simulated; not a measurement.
{"material": "amorphous SiO₂/largely crystalline HfO₂ with an oxide layer of 50% Po and 50% Th", "family": "dipole layers between amorphous silica and largely crystalline hafnia", "design": {"dopant": "Th", "codopant": "Po", "share": 50}, "added_cations_1e14_per_cm2": {"Po": 3.63, "Th": 3.63}, "method": "Learned potentials made this structure. NEP89 quenched the two films, and PET-MAD relaxed them, and then, with every mass set to 25 u, melted the middle of the stack at 5000 K, held it at 3200 K for 4.5 ps, cooled it to 1400 K in 9 ps and then to 100 K, and relaxed it. r²SCAN at 500 eV (PAW, Γ point, dipole correction) then relaxed it for up to 12 steps, towards 0.12 eV/Å. Atoms tagged 0 stayed where the potentials put them, and those tagged 2 moved as one body. The undoped stacks' and crystalline oxides' values were calculated beforehand in the DFT code, with the same PAW files. A threshold shift is the vacuum step of a blank, which is the same stack with a layer of HfO₂, less this stack's.", "check_against_measurements": "This method missed its check: for six elements, differences between mean shifts were 0.32 V off, where 0.25 was allowed and predicting no change gives 0.44. That supports a large change's direction, and not its size. The other quantities are unchecked. No measured shift was compared for Po. No measured shift was compared for Th.", "limits": "There is no silicon channel, gate metal or fixed charge, and the layer was put at the interface by hand. The potentials have no explicit long-range electrostatics. PET-MAD's energies favour large dipoles more than r²SCAN's do, so it probably exaggerates differences between layers. The slab's free faces can set its gap. The melt's height is fixed by an assumed volume for each oxide, which the added thickness mostly repeats.", "note": "This is one small glass. Its step scatters from glass to glass by 0.6 to 1.2 V, depending on the layer, so only the mean of many is a prediction. A state's shares are as the DFT code divides it among the atoms, and another division would give other shares.", "zero_of_the_shifts": "The blank only adds HfO₂ to HfO₂, which should shift nothing, yet its vacuum step lies 0.26 ± 0.05 V from that of the stack with no layer, for an unknown cause. So the zero of these shifts is unsure by about that much, and those from the blank were mostly more negative than the measured ones.", "threshold_shift_of_all_cells_V": {"mean": -0.834, "standard_error": 0.07, "cells": 127, "mean_from_the_stack_with_no_layer": -0.569}, "r2SCAN": {"vacuum_step_hafnia_less_silica_eV": -0.735, "slab_gap_eV": 3.036, "highest_filled_state_shares": {"Si": 0.0, "O": 0.94, "Hf": 0.03, "Po": 0.01, "Th": 0.02}, "lowest_empty_state_shares": {"Si": 0.03, "O": 0.49, "Hf": 0.02, "Po": 0.46, "Th": 0.0}, "threshold_shift_V": -0.809, "largest_force_left_eV_per_angstrom": 0.235, "dopants": {"Po": {"effective_coordination_number": 3.37, "oxygen_bond_angstrom": 2.034, "share_of_its_oxygens_on_Si": 0.38, "share_of_its_oxygens_on_Hf": 0.46}, "Th": {"effective_coordination_number": 5.84, "oxygen_bond_angstrom": 2.353, "share_of_its_oxygens_on_Si": 0.29, "share_of_its_oxygens_on_Hf": 0.67}}, "Si_O_Si_bridges": 40, "oxygens_on_one_Si": 16, "O_O_bonds": 0}, "structure_from_the_learned_potentials": {"cell_angstrom": [10.5, 10.5, 30.0], "elements": "Si O Si Si Si O O O O Si O O Si O O O O O Si O O Si O O Si Si O Si O Si O O O O Si O O Si O Si O O O Si Si O Si Si Si O Si O O O Si O O O O O O O O Si O O O O O Si O O Hf O Hf O O O O O O Hf O O O Hf Hf O Hf O O Hf Hf Hf O O Hf O Hf O O Hf Hf Hf O Hf O O O Hf O O Hf Hf Hf O O O O O O Hf O O Hf O O O O O O O O O O Hf O O Hf Hf O O O O O Po O O O Po O Th O Th O O O O Po O O Th O Th O Po O O", "tags": "000010011100010000011100110110011101101110000110110000111001101111001000221212122212212122222111211121122122221122122121122111222221111112111111111111111111111111111111", "positions_angstrom": [[8.664, 9.329, 6.476], [10.185, 8.838, 6.415], [7.684, 6.596, 6.329], [7.259, 2.282, 8.755], [7.334, 1.517, 13.719], [2.057, 10.131, 6.397], [5.978, 1.662, 7.961], [2.56, 5.818, 11.683], [5.412, 4.626, 13.393], [2.797, 2.367, 9.292], [9.453, 3.037, 5.482], [3.985, 9.291, 7.872], [4.941, 5.082, 6.502], [9.78, 10.137, 10.392], [10.035, 4.465, 7.731], [1.264, 8.725, 8.461], [8.048, 9.364, 7.996], [1.68, 3.224, 8.528], [7.469, 8.053, 8.796], [2.787, 9.444, 13.323], [3.571, 7.349, 9.779], [3.476, 3.589, 16.056], [6.226, 5.941, 5.986], [8.746, 0.332, 5.866], [5.243, 4.372, 9.412], [3.914, 6.485, 11.103], [8.416, 2.32, 7.64], [9.009, 0.988, 10.958], [4.166, 3.17, 9.585], [5.539, 1.998, 6.416], [4.389, 0.881, 6.145], [0.058, 5.768, 12.763], [0.007, 7.654, 10.601], [7.788, 1.386, 9.977], [3.386, 0.126, 7.187], [2.309, 1.903, 10.749], [0.54, 4.923, 10.202], [2.026, 5.938, 6.35], [8.332, 1.009, 12.465], [1.43, 9.864, 12.533], [6.728, 3.711, 9.372], [6.88, 1.986, 5.493], [7.811, 8.13, 5.728], [4.512, 8.522, 9.174], [0.859, 4.606, 8.645], [10.145, 2.162, 10.997], [1.068, 2.156, 11.759], [1.22, 8.806, 6.839], [1.121, 5.1, 11.698], [4.985, 5.31, 10.708], [9.922, 4.499, 6.102], [8.8, 5.603, 5.707], [1.813, 5.718, 7.951], [5.887, 7.891, 8.655], [9.786, 5.15, 14.131], [1.398, 3.628, 12.347], [4.566, 7.386, 12.273], [4.932, 5.23, 8.106], [3.539, 5.602, 5.884], [1.739, 9.632, 10.933], [1.189, 0.976, 12.84], [0.9, 5.006, 5.586], [4.822, 9.596, 10.372], [0.566, 9.004, 9.972], [7.817, 8.005, 10.365], [10.212, 5.912, 15.551], [4.967, 3.49, 6.192], [1.839, 7.519, 6.097], [3.392, 2.836, 14.552], [8.409, 1.913, 6.069], [7.998, 6.759, 7.944], [3.024, 1.074, 8.43], [6.333, 5.162, 22.992], [7.445, 3.413, 22.701], [10.491, 10.208, 20.316], [10.166, 10.41, 22.504], [5.785, 1.499, 13.027], [7.776, 1.664, 24.515], [8.808, 8.176, 14.805], [4.967, 1.66, 24.467], [10.165, 3.406, 22.5], [3.669, 10.41, 24.09], [7.367, 2.959, 14.43], [2.197, 10.409, 22.698], [7.447, 10.415, 22.702], [2.025, 1.522, 18.37], [1.082, 1.66, 22.981], [6.626, 6.952, 18.969], [1.083, 8.66, 22.983], [2.525, 8.661, 24.513], [2.524, 1.662, 24.507], [8.921, 3.41, 24.088], [1.083, 5.159, 22.982], [7.295, 1.698, 19.004], [0.747, 1.652, 16.435], [10.104, 3.635, 14.524], [6.334, 8.664, 22.99], [0.94, 8.52, 20.936], [7.646, 5.094, 19.114], [3.889, 8.017, 19.377], [4.917, 10.413, 22.507], [5.142, 6.849, 20.375], [8.595, 6.836, 16.425], [8.92, 10.412, 24.09], [7.778, 5.161, 24.518], [10.326, 3.575, 20.411], [10.219, 1.661, 24.46], [4.968, 5.161, 24.466], [2.196, 6.91, 22.7], [6.331, 1.663, 22.991], [6.097, 8.714, 20.818], [4.015, 5.276, 19.577], [3.67, 6.909, 24.092], [3.667, 3.41, 24.09], [7.436, 8.972, 19.191], [10.164, 6.909, 22.5], [4.967, 8.66, 24.463], [4.873, 4.434, 16.114], [2.524, 5.16, 24.512], [9.129, 8.464, 20.056], [3.342, 2.369, 17.073], [8.923, 6.91, 24.091], [7.777, 8.666, 24.517], [1.142, 6.784, 18.663], [4.876, 3.482, 20.285], [0.946, 3.272, 18.676], [4.916, 6.91, 22.507], [10.219, 5.158, 24.457], [4.916, 3.41, 22.508], [2.196, 3.412, 22.695], [10.219, 8.655, 24.459], [6.66, 6.859, 15.678], [2.057, 0.07, 19.868], [8.775, 3.273, 19.101], [1.001, 5.143, 20.887], [6.617, 4.783, 15.078], [6.256, 5.104, 20.865], [7.445, 6.914, 22.707], [6.956, 8.904, 15.107], [10.365, 6.829, 20.21], [0.442, 1.694, 20.864], [6.221, 3.499, 18.778], [6.134, 1.798, 20.774], [8.498, 0.32, 19.783], [6.826, 8.699, 13.084], [9.722, 0.199, 16.49], [0.118, 9.108, 13.023], [7.539, 0.354, 14.835], [7.991, 8.833, 17.171], [3.122, 9.943, 15.762], [8.976, 5.272, 20.595], [4.222, 10.278, 20.035], [4.979, 9.514, 15.062], [8.96, 7.827, 12.285], [7.933, 4.792, 16.725], [8.254, 5.6, 13.834], [2.231, 4.61, 16.374], [8.542, 1.661, 17.173], [4.873, 9.392, 12.435], [0.246, 10.472, 18.244], [2.805, 8.045, 16.249], [10.212, 3.714, 16.775], [3.358, 10.394, 17.747], [2.942, 6.421, 17.761], [9.17, 6.309, 18.309], [4.394, 3.064, 12.818], [6.146, 0.03, 18.642], [3.553, 2.115, 19.729]]}, "structure_after_r2SCAN": {"cell_angstrom": [10.5, 10.5, 30.0], "elements": "Si O Si Si Si O O O O Si O O Si O O O O O Si O O Si O O Si Si O Si O Si O O O O Si O O Si O Si O O O Si Si O Si Si Si O Si O O O Si O O O O O O O O Si O O O O O Si O O Hf O Hf O O O O O O Hf O O O Hf Hf O Hf O O Hf Hf Hf O O Hf O Hf O O Hf Hf Hf O Hf O O O Hf O O Hf Hf Hf O O O O O O Hf O O Hf O O O O O O O O O O Hf O O Hf Hf O O O O O Po O O O Po O Th O Th O O O O Po O O Th O Th O Po O O", "tags": "000010011100010000011100110110011101101110000110110000111001101111001000221212122212212122222111211121122122221122122121122111222221111112111111111111111111111111111111", "positions_angstrom": [[8.664, 9.329, 6.476], [10.185, 8.838, 6.415], [7.684, 6.596, 6.329], [7.259, 2.282, 8.755], [7.479, 1.202, 13.663], [2.057, 10.131, 6.397], [5.978, 1.662, 7.961], [2.594, 5.78, 11.636], [5.626, 4.345, 13.272], [2.798, 2.362, 9.287], [9.453, 3.037, 5.482], [3.985, 9.291, 7.872], [4.941, 5.082, 6.502], [9.866, 10.127, 10.248], [10.035, 4.465, 7.731], [1.264, 8.725, 8.461], [8.048, 9.364, 7.996], [1.68, 3.224, 8.528], [7.469, 8.053, 8.796], [3.009, 9.506, 13.193], [3.592, 7.329, 9.775], [3.675, 3.176, 15.842], [6.226, 5.941, 5.986], [8.746, 0.332, 5.866], [5.251, 4.364, 9.399], [3.948, 6.448, 11.083], [8.416, 2.32, 7.64], [9.088, 0.924, 10.884], [4.167, 3.17, 9.568], [5.539, 1.998, 6.416], [4.389, 0.881, 6.145], [0.095, 5.624, 12.679], [0.08, 7.62, 10.569], [7.829, 1.397, 9.975], [3.386, 0.126, 7.187], [2.351, 1.836, 10.73], [0.538, 4.887, 10.19], [2.026, 5.938, 6.35], [8.474, 0.76, 12.394], [1.575, 9.814, 12.49], [6.734, 3.703, 9.368], [6.88, 1.986, 5.493], [7.811, 8.13, 5.728], [4.512, 8.522, 9.174], [0.859, 4.606, 8.645], [10.198, 2.121, 10.995], [1.125, 2.091, 11.759], [1.22, 8.806, 6.839], [1.2, 5.017, 11.649], [5.024, 5.284, 10.698], [9.922, 4.499, 6.102], [8.8, 5.603, 5.707], [1.813, 5.718, 7.951], [5.887, 7.891, 8.655], [9.893, 4.843, 13.983], [1.533, 3.565, 12.289], [4.586, 7.284, 12.29], [4.932, 5.23, 8.106], [3.539, 5.602, 5.884], [1.805, 9.599, 10.883], [1.243, 0.902, 12.818], [0.9, 5.006, 5.586], [4.831, 9.57, 10.379], [0.612, 8.986, 9.953], [7.848, 8.021, 10.35], [10.428, 5.559, 15.366], [4.967, 3.49, 6.192], [1.839, 7.519, 6.097], [3.667, 2.452, 14.343], [8.409, 1.913, 6.069], [7.998, 6.759, 7.944], [3.024, 1.074, 8.43], [6.885, 4.621, 22.706], [7.997, 2.871, 22.415], [11.005, 9.656, 20.037], [10.718, 9.868, 22.218], [5.95, 1.208, 12.908], [8.327, 1.122, 24.229], [8.992, 7.8, 14.656], [5.518, 1.118, 24.181], [10.717, 2.864, 22.213], [4.221, 9.868, 23.804], [7.479, 2.63, 14.383], [2.749, 9.867, 22.412], [7.998, 9.873, 22.416], [2.454, 1.104, 18.269], [1.633, 1.118, 22.694], [7.172, 6.445, 18.709], [1.635, 8.118, 22.697], [3.077, 8.119, 24.227], [3.076, 1.121, 24.22], [9.473, 2.868, 23.802], [1.635, 4.617, 22.696], [7.772, 1.188, 18.726], [1.074, 1.252, 16.138], [10.232, 3.315, 14.283], [6.886, 8.122, 22.704], [1.466, 7.969, 20.654], [8.129, 4.558, 18.879], [4.446, 7.499, 19.051], [5.469, 9.871, 22.221], [5.666, 6.322, 20.091], [8.846, 6.438, 16.311], [9.472, 9.87, 23.804], [8.329, 4.619, 24.231], [10.801, 3.07, 20.15], [10.771, 1.119, 24.174], [5.519, 4.62, 24.18], [2.747, 6.368, 22.413], [6.883, 1.121, 22.705], [6.6, 8.184, 20.56], [4.525, 4.767, 19.326], [4.221, 6.367, 23.805], [4.219, 2.868, 23.804], [7.943, 8.511, 19.013], [10.716, 6.367, 22.214], [5.519, 8.118, 24.177], [4.981, 4.162, 15.988], [3.076, 4.618, 24.226], [9.675, 7.944, 19.745], [3.654, 1.977, 16.877], [9.475, 6.369, 23.805], [8.329, 8.125, 24.231], [1.686, 6.233, 18.41], [5.375, 2.967, 20.035], [1.38, 2.847, 18.402], [5.468, 6.369, 22.221], [10.771, 4.616, 24.17], [5.468, 2.868, 22.222], [2.748, 2.87, 22.409], [10.771, 8.114, 24.173], [6.838, 6.525, 15.634], [2.54, -0.512, 19.596], [9.245, 2.761, 18.84], [1.52, 4.599, 20.608], [6.797, 4.463, 15.003], [6.769, 4.576, 20.579], [7.997, 6.372, 22.421], [7.151, 8.554, 15.074], [10.9, 6.29, 19.932], [1.009, 1.18, 20.49], [6.677, 2.966, 18.506], [6.637, 1.289, 20.503], [8.994, -0.183, 19.532], [6.984, 8.38, 13.062], [10.162, -0.215, 16.237], [0.325, 8.985, 13.031], [7.686, 0.002, 14.719], [8.385, 8.407, 17.004], [3.341, 9.506, 15.668], [9.482, 4.756, 20.348], [4.706, 9.759, 19.786], [5.173, 9.164, 14.892], [9.086, 7.71, 12.26], [8.164, 4.419, 16.581], [8.348, 5.265, 13.779], [2.392, 4.154, 16.096], [8.916, 1.159, 16.912], [5.08, 9.233, 12.423], [0.716, 9.972, 17.93], [3.131, 7.59, 16.027], [10.633, 3.358, 16.54], [3.855, 10.021, 17.528], [3.487, 5.933, 17.489], [9.694, 5.735, 18.045], [4.644, 2.806, 12.648], [6.61, -0.48, 18.405], [4.013, 1.605, 19.538]]}, "run_times": ["melt and quench of 2 cells with the learned potential PET-MAD, 64 runs (168 atoms): 4,283 to 6,099 s each on 4 vCPUs (AMD EPYC).", "r²SCAN relaxation, 128 runs (168 atoms): 510 to 3,477 s each on 16 vCPUs (AMD EPYC, Intel Xeon).", "HSE06 single point, 4 runs (168 atoms): 760 to 1,526 s each on 16 vCPUs (AMD EPYC, Intel Xeon)."]}